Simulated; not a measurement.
{"formula": "MnWO4", "space_group": "P2/c", "property": "effective masses", "method": {"name": "r²SCAN+U without spin–orbit coupling or phonons, as the bare bands' conductivity masses, averaged over each edge's carriers at 300 K", "program": "The DFT code and BoltzTraP2 26.3.1"}, "notes": ["A carrier's mass is the harmonic mean over directions.", "The distance to the next band is the least at one k-point, among the states within 0.1 eV of the edge.", "Spin–orbit coupling on its heavy atoms can change the masses markedly.", "The moments are held in their order, which a real crystal may have lost at 300 K. Another order, even of nearly the same energy, can halve or double a heavy mass.", "These masses can depend strongly on the U, and with the same U two codes differed by a quarter in one of our tests. Real carriers in such a crystal may hop as small polarons, which are left out.", "The remaining notes are on the crystal's structure and ground state.", "In our tests on oxides of divalent Mn or Ni, the gap in r²SCAN with a U was mostly too narrow, by up to 1.8 eV.", "r²SCAN+U can choose the wrong magnetic order, or give one to a crystal that really has none."], "caution": "Some of these results are doubtful; see the notes after them.", "values": {"electron_mass_mₑ": 3.8, "electron_masses_by_direction_mₑ": {"along b": 2.0, "at 8° from the normal to the ab plane": 4.7, "at 8° from a": 12}, "electron_density_of_states_mass_mₑ": 4.9, "effective_density_of_conduction_states_at_300_K_per_cm3": 2.7e+20, "distance_to_the_next_conduction_band_of_its_spin_eV": 0.03, "hole_mass_mₑ": 5.1, "hole_masses_by_direction_mₑ": {"at 18° from the normal to the ab plane": 2.6, "at 18° from a": 5.6, "along b": 35}, "hole_density_of_states_mass_mₑ": 8.7, "effective_density_of_valence_states_at_300_K_per_cm3": 6.5e+20, "distance_to_the_next_valence_band_of_its_spin_eV": 0.0}, "structure": {"cell": {"a": 4.824, "b": 5.771, "c": 5, "beta": 91.1}, "sites": [["Mn", "2e", 0, 0.1816, 0.25], ["W", "2f", 0.5, 0.6799, 0.25], ["O", "4g", 0.2483, 0.1263, 0.6048], ["O", "4g", 0.2898, 0.3969, 0.0578]], "relaxed_in": "r²SCAN+U (U = 1.7 eV on Mn and 3 eV on W)", "starting_structure": "a measured one from the Crystallography Open Database"}, "ground_state": {"method": "r²SCAN+U", "program": "dft", "energy_above_hull_meV_per_atom": 0, "magnetic_order": "antiferromagnetic"}, "notes_on_the_results": {"notes": ["The magnetic cell is twice as large as the crystal's primitive cell. That folds the bands, so the next band can be the same one, brought from another wavevector.", "The remaining notes are on the crystal's structure and ground state.", "One compound that might be among its lowest competing phases, W₂₅O₇₃ (from the Materials Project, space group P2/c, with 196 atoms in its primitive cell), went uncalculated, so the energy above the hull may be too low."], "on_the_method": {"known_error": "We have no test on magnets or on bands as narrow as its electrons' and holes', whose masses depend strongly on the functional and the U, and whose real carriers often hop as small polarons."}}, "run_times": {"this_property": ["r²SCAN+U single point with band energies, 6 runs (24 atoms, 150 k-points, spin-polarised): from 14 s (bands at 2 k-points) to 2.9 min (bands at 320 k-points) on 16 vCPUs, summing to 8.2 min.", "BoltzTraP2, band interpolation and Boltzmann transport (24 atoms, 16 bands, 567 irreducible k-points): 8 s on 4 vCPUs (Intel Xeon).", "Together these used 2.2 vCPU-hours."]}}